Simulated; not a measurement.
{"formula": "RbBe2(BO3)F2", "space_group": "R32", "property": "Raman spectrum", "method": {"name": "harmonic modes at Γ, from force constants, Born charges and Raman tensors by perturbation theory in r²SCAN, with Placzek's formula for a powder's areas at 532 nm and 300 K, off resonance", "program": "The DFT code, with our own scripts for the modes, their symmetries and their areas", "known_error": "In our tests on 40 insulators, half of 110 measured Raman lines were met within 1.4%, and nine in ten within 7%; the line of largest area was the one that is measured strongest in 8 of 10 crystals (whose spectra we took from memory), and no efficiency was set against a measured one."}, "notes": ["Strongest means of largest area. Widths aren't calculated, and a narrow line may stand taller.", "Only a few kinds of bond are examined in naming a mode's motion, so it may also stretch others.", "Stability away from Γ wasn't calculated.", "The remaining notes are on the crystal's structure and ground state.", "The gap in r²SCAN is typically 20 to 30% too narrow, by our tests."], "caution": "Some of these results are doubtful; see the notes after them.", "values": {"lines_allowed_by_symmetry": 11, "strongest_line_cm-1": 347, "strongest_line_percent_of_area": 29, "strongest_line_efficiency_1e-9_per_cm_per_sr": 5.7, "total_efficiency_1e-9_per_cm_per_sr": 19, "lines": [{"frequency_cm-1": 76, "symmetry": "E", "area_percent_of_strongest": 59, "kinetic_energy_and_motion": "O 44%, Rb 36%"}, {"frequency_cm-1": 137, "symmetry": "E", "area_percent_of_strongest": 45, "kinetic_energy_and_motion": "F 59%, Rb 20%, O 20%"}, {"frequency_cm-1": 218, "symmetry": "E", "area_percent_of_strongest": 20, "kinetic_energy_and_motion": "F 91%"}, {"frequency_cm-1": 347, "symmetry": "A1", "area_percent_of_strongest": 100, "kinetic_energy_and_motion": "F 79%, Be 21%"}, {"frequency_cm-1": 354, "symmetry": "E", "area_percent_of_strongest": 10, "kinetic_energy_and_motion": "O 70%, F 24%"}, {"frequency_cm-1": 656, "symmetry": "E", "area_percent_of_strongest": 17, "kinetic_energy_and_motion": "Be 71%, O 22%"}, {"frequency_cm-1": 745, "symmetry": "E", "area_percent_of_strongest": "<1", "kinetic_energy_and_motion": "Be 82%, O 17%"}, {"frequency_cm-1": 792, "symmetry": "E", "area_percent_of_strongest": 2, "kinetic_energy_and_motion": "O 73%, Be 23%"}, {"frequency_cm-1": 884, "symmetry": "A1", "area_percent_of_strongest": 2, "kinetic_energy_and_motion": "Be 73%, F 21%"}, {"frequency_cm-1": 990, "symmetry": "A1", "area_percent_of_strongest": 88, "kinetic_energy_and_motion": "O 94%"}, {"frequency_cm-1": 1305, "symmetry": "E", "area_percent_of_strongest": "<1", "kinetic_energy_and_motion": "B 74%, O 25%; stretches B–O"}], "optical_modes_by_where_symmetry_allows_them": {"Raman": "3A1", "infrared": "5A2", "Raman and infrared": "8E"}, "mean_electronic_permittivity": 2.16}, "structure": {"cell": {"a": 4.442, "c": 19.744}, "sites": [["Rb", "3a", 0, 0, 0], ["Be", "6c", 0, 0, 0.1952], ["B", "3b", 0, 0, 0.5], ["O", "9e", 0.3087, 0, 0.5], ["F", "6c", 0, 0, 0.2725]], "relaxed_in": "r²SCAN", "starting_structure": "a measured one from the Crystallography Open Database"}, "ground_state": {"method": "r²SCAN", "program": "dft", "energy_above_hull_meV_per_atom": 0, "magnetic_order": "none"}, "notes_on_the_results": {"notes": ["The line at 990 cm⁻¹ is 88% as strong as the strongest, so a small error could make them change places.", "In the vibration at 347 cm⁻¹, with the largest move of an atom taken as 0.1 Å, the first-order changes of length include +0.02 Å for Be–F (1.53 Å long), +0.02 Å for Be–O (1.64 Å long) and −0.04 Å for Rb–F (2.83 Å long).", "Polar modes are given at their transverse frequencies, with only the Raman area that is scattered within about 15 cm⁻¹ of those. Their longitudinal and oblique waves scatter at other frequencies, up to 1397 cm⁻¹, and are left out of the lines, the total and the shares."]}, "run_times": {"this_property": ["r²SCAN DFPT Γ-point phonons, permittivity and Born charges with their ground state (9 atoms, 108 k-points, further k-points of its own for the field's response): 15 s on 16 vCPUs (AMD EPYC).", "r²SCAN DFPT Raman tensors and χ⁽²⁾ with their ground state (9 atoms, 4×4×4 k-mesh, 5×5×5 k-mesh for the density and further k-points of its own for the field's response): 15 s on 16 vCPUs (AMD EPYC).", "Together these used 8.0 vCPU-minutes."]}}